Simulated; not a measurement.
{"formula": "HfCuAg", "space_group": "P4/nmm", "property": "electric field gradients and quadrupole couplings", "method": {"name": "r²SCAN", "program": "dft", "known_error": "In our tests on 74 crystals, none a known magnet or with a U, 83 quadrupole couplings lay typically 10% from the measured ones, but small ones can be far off, and in four salts with nearly degenerate d orbitals Fe's Mössbauer splittings were mostly 1.6 to 3 times too large."}, "notes": ["Spin–orbit coupling is left out, which can move the gradients at and beside Hf. In our tests it moved some heavy elements' by next to nothing, and Bi's in Bi₂Se₃ by over half.", "The gradients are those of the magnetic state, whose order, uneven filling of the orbitals or slight distortion can give a site a gradient or an asymmetry that the structure's symmetry forbids."], "caution": "Some of these results are doubtful; see the notes after them.", "structure": {"origin_choice": 2, "cell": {"a": 3.387, "c": 8.731}, "sites": [["Hf", "2c", 0.25, 0.25, 0.2318], ["Cu", "2c", 0.25, 0.25, 0.9286], ["Ag", "2c", 0.25, 0.25, 0.5836]], "relaxed_in": "r²SCAN", "starting_structure": "a calculated one from the Open Quantum Materials Database"}, "values": {"sites": null}, "ground_state": {"method": "r²SCAN", "program": "dft", "energy_above_hull_meV_per_atom": 101, "magnetic_order": "ferromagnetic", "kind_of_order_is_decided_in_this_method": false}, "notes_on_the_results": {"notes": ["The gradients are for atoms at rest. Vzz is the tensor's principal value of largest size, in 10²¹ V/m², and η its asymmetry. C_Q is the size of eQVzz/h, for ⁶³Cu, which has spin 3/2 and Q = −220 mb (Stone, IAEA, INDC(NDS)-0833, 2021). None is given as a value, since a gradient at Cu didn't settle.", "The gradient at Cu didn't settle, since its Vzz of about +2.20 changes by 0.65 on a coarser mesh of k-points.", "Vzz at other sites: Hf +11.2, Ag −0.44. Vzz at Ag is unsure, since it changes much with the k-points.", "At another element's site that isn't called unsure, a coarser mesh of k-points may change the gradient by up to a quarter, or by 0.04 × 10²¹ V/m² where it is small.", "The remaining notes are on the crystal's structure and ground state.", "The magnetic order is undecided, since the lowest states are too close to rank with confidence. DFT often gives a metal weak moments that the real one lacks, so this one's may not be real."]}, "run_times": {"this_property": ["r²SCAN single point with electric field gradients, 2 runs (6 atoms, spin-polarised): 45 s (3,888 k-points) and 48 s (1,690 k-points) on 16 vCPUs."]}}